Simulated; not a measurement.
{"film": "amorphous Si₃N₄", "guest": "Fe", "charge": "0", "method": "Plane-wave PAW DFT in our DFT code, at Γ, in fixed periodic cells with one added atom of the guest. Many starts were proposed by a learned potential, and r²SCAN found every structure here, with a cutoff of 330 eV, coarse grids and a held total spin. Energies are single points at those structures, with a free spin and the program's search for lower electronic states, in r²SCAN, r²SCAN+rVV10 and PBEsol at 570 eV, and in HSE06 and DD-PBE0 at 510 eV. (The cutoffs are smooth, and the program's warnings quote their upper ends, 10% higher.) Another method may prefer another site, spin or path than r²SCAN's. DD-PBE0 is PBE0 with 1/ε∞ of exact exchange, here 0.24. A full shell with a wide gap was tested for a magnetic state only in r²SCAN. There is no spin–orbit coupling, and no thermal or zero-point term. A cell's highest filled and lowest empty Kohn–Sham levels are given where they lie at the guest, shifted for its images, which can put them outside the gap.", "cells": "The film is modelled by 6 periodic cells, with no surface, which were chosen from 32 for a low energy, a wide gap and few dangling bonds. First learned NEP potentials quenched them from the melt at a median rate of about 20 K/ps and a chosen density, with springs against gas molecules, and the learned PET-MAD-S 1.6 annealed those. r²SCAN, in an earlier build of our DFT code, then aged each by keeping whichever of over 100 local disturbances lowered it, and r²SCAN+rVV10 relaxed it to zero stress. This record uses 4 of them.", "check_against_measurements": "This film and charge haven't been checked. In the method's main check, which it missed, singly charged ions' barriers in SiO₂ and As₂Se₃ were about a quarter too low. Six looser comparisons were from 56% too low to 31% too high, and four disputed or doubtful measurements were missed by factors of 2 to 9.", "known_errors": "Cells' barriers scatter by a median 21% of their mean. A missed chain leaves a barrier too high, and a missed site too low. Searched twice as hard from another seed, 11 barriers under 2.8 eV moved by a mean of 7% (37% at worst). Higher ones are usually too high: 11 moved by a mean of 12% (39% at worst), mostly downwards. The RPA, at r²SCAN's structures, differed from 113 full shells' barriers by a mean of 4%, and VASP's r²SCAN from 14 barriers by 1%. In cells four times as large, 9 barriers at charge +1 moved by a mean of 1.4%, and 3 other saddles weren't found again. Real films have rarer and deeper traps, and other defects, than a few small cells do.", "film_alone": {"atoms_in_a_cell": {"N": 64, "Si": 48}, "density_g_per_cm3": 3.08, "r²SCAN_permittivity_at_Γ_as_a_median_of_three_cells": {"static": 8.44, "optical": 4.11}, "gap_at_Γ_eV": {"r²SCAN": 3.44, "r²SCAN+rVV10": 3.4, "PBEsol": 2.91, "HSE06": 4.31, "DD-PBE0": 4.98}, "flaws_summed_over_these_cells": {"N with 4 bonds": 14, "N with 2 bonds": 8, "Si with 5 bonds": 6}}, "definitions": "A cell's barrier is the highest top on the lowest chain of hops found that takes the guest from its lowest site to a site at least 10 Å away, and counts from the lowest site. The search, in r²SCAN, pulled the guest from the low sites in many directions, ran elastic bands between some of them, converged the saddles that mattered, and relaxed to both sides of each. The other methods were run only at the first site and r²SCAN's one or two highest tops, so they can miss their own highest. It's that atom's own barrier, with no field and no other defect. The charge is the whole cell's, and the barrier has no correction for its images. The film's strain energy is that of its atoms as they stand, with the guest taken away, over the untouched film. Its lasting change compares the last site with the first, each emptied and relaxed. Two of the film's atoms count as bonded up to 0.33 Å over their covalent radii's sum, unless both are Si, Ge, B or P and they share two or more N, O or C neighbours. A bond is listed as broken or made only if their distance also changes by over 0.5 Å, and a metal's contacts with metals, Si or Ge aren't listed.", "this_charge's_mean_energy_over_the_stablest_at_mid-gap_eV": {"r²SCAN": 0.0, "HSE06": 0.24}, "mean_barrier_eV": {"r²SCAN": 2.93, "r²SCAN+rVV10": 2.94, "PBEsol": 2.51, "HSE06": 3.05, "DD-PBE0": 3.04}, "methods_spread_percent_of_r²SCAN's": 18, "methods_agree_on_the_cells'_order": false, "rates": {"about": "log₁₀ of the rate a second of such a move, from each method's mean barrier, with an assumed prefactor of 10¹³ a second, no field, and the film and the charge unchanged. An error of 0.2 eV is 1.5 powers of ten at 400 °C.", "100 °C": {"r²SCAN": -26.6, "r²SCAN+rVV10": -26.7, "PBEsol": -20.9, "HSE06": -28.2, "DD-PBE0": -28.1, "r²SCAN's_slowest_and_fastest_cells": [-34.9, -20.7]}, "400 °C": {"r²SCAN": -8.9, "r²SCAN+rVV10": -9.0, "PBEsol": -5.8, "HSE06": -9.8, "DD-PBE0": -9.8, "r²SCAN's_slowest_and_fastest_cells": [-13.5, -5.7]}}, "by_cell": {"cell 1": {"search": "201 pulls and 17 bands met 63 sites and 12 converged saddles, in 6,222 force calls, of which the last 4,241 gained little or nothing.", "barrier_eV": {"r²SCAN": 2.49, "r²SCAN+rVV10": 2.51, "PBEsol": 2.38, "HSE06": 2.8, "DD-PBE0": 2.79}, "r²SCAN": {"lowest_site": {"film's_bonds_changed": {"broken": {"Si–N": 1}}, "neighbours_Å": "N 2.14, N 2.26, Si 2.38, N 2.44", "guest's_Bader_charge_e": 0.94, "cell's_moment_μB": 4.0, "guest's_Hirshfeld_moment_μB": 3.51, "highest_filled_level": {"over_the_film's_valence_edge_eV": 0.45, "share_on_the_guest": 0.87}, "lowest_empty_level": {"over_the_film's_valence_edge_eV": 1.89, "share_on_the_guest": 0.8}, "film's_strain_energy_eV": 2.77, "atoms_within_3.6_Å_of_the_guest_xyz": "N 1.22 1.31 -1.17; N 0.21 1.85 1.28; Si -2.29 0.65 0.00; N 1.81 -1.60 0.33; N 0.49 -0.55 2.58; N -1.81 1.77 -1.25; Si 0.95 2.71 -0.07; Si 1.26 0.99 2.43; Si 0.96 -2.05 1.86; N -0.54 -2.75 1.39; Si 0.87 0.91 -2.90; N -0.72 0.34 -3.19; Si -1.37 2.15 2.16; N 2.81 0.51 1.89; N -1.99 -2.59 -1.19; Si 2.95 0.92 -1.67; Si 3.33 -0.79 0.80; Si -0.84 -3.47 -0.16; N -2.76 1.96 1.19"}, "highest_top": {"distance_from_the_lowest_site_Å": 5.7, "film's_bonds_changed_since_then": {"broken": {"Si–N": 1}}, "neighbours_Å": "N 2.10, N 2.14, Si 2.19, N 2.24, Si 2.34", "guest's_Bader_charge_e": 0.63, "cell's_moment_μB": 4.0, "guest's_Hirshfeld_moment_μB": 2.83, "highest_filled_level": {"over_the_film's_valence_edge_eV": 0.58, "share_on_the_guest": 0.8}, "lowest_empty_level": {"over_the_film's_valence_edge_eV": 2.33, "share_on_the_guest": 0.64}, "film's_strain_energy_eV": 3.78, "atoms_within_3.6_Å_of_the_guest_xyz": "N 0.45 0.13 2.05; N -1.86 0.78 -0.73; Si 0.39 0.78 -2.00; N -0.71 -1.66 -1.33; Si -2.10 -0.88 -0.52; N 1.80 -0.18 -1.77; N -1.99 -1.37 1.12; Si -1.12 -0.69 2.42; N 0.72 2.35 -1.50; Si 1.94 -0.80 2.05; N 2.67 -1.15 0.50; Si 3.12 0.04 -0.71; Si -0.23 1.48 3.08; N -0.33 0.16 -3.44; Si -0.34 -3.35 -0.86; Si -0.65 -1.51 -3.14; N -0.33 -3.49 0.84"}, "hops": [{"top_eV": 1.43, "top_is": "a site with next to no barrier beside it", "neighbours_at_the_top_Å": "N 2.01, N 2.07, Si 2.20, N 2.38, N 2.40", "next_site_eV": 1.15, "neighbours_there_Å": "N 2.02, N 2.05, N 2.15, Si 2.28, N 2.28, Si 2.46", "guest_moves_Å": 3.5, "film's_largest_move_Å": 0.2, "lesser_sites_passed": 1}, {"top_eV": 1.78, "neighbours_at_the_top_Å": "N 1.98, N 1.99, N 2.00", "next_site_eV": 1.49, "neighbours_there_Å": "N 2.02, N 2.06, N 2.10, Si 2.30, N 2.41", "guest_moves_Å": 1.6, "film's_largest_move_Å": 0.2, "lesser_sites_passed": 1}, {"top_eV": 2.49, "neighbours_at_the_top_Å": "N 2.10, N 2.14, Si 2.19, N 2.24, Si 2.34", "next_site_eV": 0.76, "neighbours_there_Å": "N 1.94, N 2.21, N 2.30, N 2.31, Si 2.38", "guest_moves_Å": 2.6, "film's_largest_move_Å": 0.4}, {"top_eV": 1.69, "top_is": "the highest point of a pull or a band, as no saddle converged", "neighbours_at_the_top_Å": "N 2.18, N 2.26, N 2.34, N 2.60, Si 2.60, Si 2.85", "next_site_eV": 1.51, "neighbours_there_Å": "N 2.24, N 2.27, N 2.34, N 2.37, N 2.46, Si 2.60, Si 2.62", "guest_moves_Å": 2.6, "film's_largest_move_Å": 0.5}, {"top_eV": 1.79, "top_is": "the highest point of a pull or a band, as no saddle converged", "neighbours_at_the_top_Å": "N 2.16, N 2.30, N 2.35, N 2.55, N 2.55, Si 2.61, Si 2.74", "next_site_eV": 0.8, "neighbours_there_Å": "N 2.05, N 2.15, N 2.20, N 2.34, Si 2.46", "guest_moves_Å": 2.7, "film's_largest_move_Å": 0.2}, {"top_eV": 1.93, "neighbours_at_the_top_Å": "N 2.23, N 2.30, N 2.32, Si 2.41, N 2.49", "next_site_eV": 1.86, "neighbours_there_Å": "N 1.90, N 1.95, N 2.25, Si 2.34", "guest_moves_Å": 4.1, "film's_largest_move_Å": 0.3, "lesser_sites_passed": 3}], "film's_bonds_changed_at_the_end": "none", "lasting_change_in_the_film_eV": 0.0}}, "cell 2": {"search": "7 paths that a learned potential proposed, 231 pulls (54 of them drawing together atoms of the film that had lost a bond) and 12 bands met 79 sites and 41 converged saddles, in 8,508 force calls, of which the last 3,932 gained little or nothing.", "barrier_eV": {"r²SCAN": 2.77, "r²SCAN+rVV10": 2.73, "PBEsol": 2.64, "HSE06": 2.67, "DD-PBE0": 2.67}, "r²SCAN": {"lowest_site": {"film's_bonds_changed": {"broken": {"Si–N": 2}}, "neighbours_Å": "N 1.84, N 2.03, Si 2.22, N 2.23, Si 2.31, N 2.55", "guest's_Bader_charge_e": 0.45, "cell's_moment_μB": 2.0, "guest's_Hirshfeld_moment_μB": 1.96, "highest_filled_level": {"over_the_film's_valence_edge_eV": 0.68, "share_on_the_guest": 0.78}, "lowest_empty_level": {"over_the_film's_valence_edge_eV": 2.36, "share_on_the_guest": 0.66}, "film's_strain_energy_eV": 3.88, "atoms_within_3.6_Å_of_the_guest_xyz": "N -1.39 1.15 0.35; N 1.59 1.07 -0.67; Si -1.39 -1.68 -0.41; N 0.32 -2.14 -0.55; Si -0.94 0.03 -2.11; N 1.40 0.61 2.04; Si 1.32 -1.61 -1.96; Si -1.47 2.45 -0.76; Si -2.38 0.78 1.66; Si 1.43 2.69 -0.19; N 0.39 -0.62 -3.03; N -2.10 -1.27 -1.95; N -1.35 1.68 -2.31; Si 3.11 0.39 -0.90; Si 1.06 -2.96 0.87; Si 2.73 -0.46 1.77; N 0.05 -2.51 2.20; Si 0.20 0.55 3.30; N 2.49 -2.02 1.04; N -1.49 0.45 3.08; N -0.13 3.45 -0.39; N -2.35 -2.57 0.74"}, "highest_top": {"distance_from_the_lowest_site_Å": 8.7, "film's_bonds_changed_since_then": {"made": {"Si–N": 2}}, "neighbours_Å": "N 1.99, N 2.15, Si 2.21, Si 2.26, N 2.26, N 2.41", "guest's_Bader_charge_e": 0.41, "cell's_moment_μB": 2.0, "guest's_Hirshfeld_moment_μB": 2.25, "highest_filled_level": {"over_the_film's_valence_edge_eV": 1.84, "share_on_the_guest": 0.67}, "lowest_empty_level": {"over_the_film's_valence_edge_eV": 3.35, "share_on_the_guest": 0.66}, "film's_strain_energy_eV": 1.17, "atoms_within_3.6_Å_of_the_guest_xyz": "N 1.66 0.12 1.10; N -1.55 -1.48 -0.18; Si 0.25 0.78 2.06; Si 2.14 0.13 -0.72; N -1.52 0.55 1.58; N -1.23 0.61 -1.98; Si -1.44 -1.16 -1.85; N 1.55 1.68 -1.35; Si -2.52 -0.69 1.02; Si 0.32 1.49 -2.54; N -0.04 -2.03 -2.32; Si -1.36 -2.88 0.84; N 2.40 -0.83 -2.22; N -0.25 2.49 2.34; N 0.81 -0.20 3.42; Si -1.96 2.08 2.16; N 0.13 -3.59 0.11"}, "hops": [{"top_eV": 1.02, "neighbours_at_the_top_Å": "N 1.86, N 1.97, N 2.22, Si 2.34, Si 2.47, N 2.50", "next_site_eV": 0.34, "neighbours_there_Å": "N 1.77, N 1.88, Si 2.33, Si 2.41, N 2.55", "guest_moves_Å": 0.6, "film's_largest_move_Å": 1.3}, {"top_eV": 2.32, "neighbours_at_the_top_Å": "Si 2.09, N 2.15, N 2.19, N 2.30, Si 2.38, N 2.40, Si 2.90", "next_site_eV": 1.28, "neighbours_there_Å": "N 1.78, Si 2.14, N 2.22, N 2.30", "guest_moves_Å": 5.1, "film's_largest_move_Å": 0.8, "lesser_sites_passed": 4}, {"top_eV": 2.22, "neighbours_at_the_top_Å": "N 1.83, Si 2.16, N 2.45, N 2.48, Si 2.71", "next_site_eV": 1.64, "neighbours_there_Å": "N 1.86, N 2.08, Si 2.24, Si 2.31, N 2.34, Si 2.39, N 2.61, Si 2.88", "guest_moves_Å": 1.7, "film's_largest_move_Å": 0.3}, {"top_eV": 2.7, "neighbours_at_the_top_Å": "N 1.83, Si 2.04, Si 2.13, N 2.20, N 2.42, N 2.46, N 2.53", "next_site_eV": 1.21, "neighbours_there_Å": "N 1.87, N 1.95, Si 2.12, N 2.37, N 2.38, Si 2.42", "guest_moves_Å": 2.3, "film's_largest_move_Å": 0.1}, {"top_eV": 2.09, "neighbours_at_the_top_Å": "N 1.99, Si 2.17, N 2.18, Si 2.23, N 2.31, N 2.37", "next_site_eV": 1.0, "neighbours_there_Å": "N 1.91, N 2.05, N 2.17, Si 2.21", "guest_moves_Å": 3.5, "film's_largest_move_Å": 0.5, "lesser_sites_passed": 2}, {"top_eV": 2.77, "neighbours_at_the_top_Å": "N 1.99, N 2.15, Si 2.21, Si 2.26, N 2.26, N 2.41", "next_site_eV": 0.93, "neighbours_there_Å": "N 1.92, N 2.11, Si 2.27, N 2.33, Si 2.39, N 2.51", "guest_moves_Å": 4.6, "film's_largest_move_Å": 0.9, "lesser_sites_passed": 3}], "film's_bonds_changed_at_the_end": {"broken": {"Si–N": 2}, "made": {"Si–N": 2}}, "lasting_change_in_the_film_eV": 0.0}}, "cell 3": {"search": "8 paths that a learned potential proposed, 252 pulls and 13 bands met 118 sites and 27 converged saddles, in 8,694 force calls, of which the last 4,745 gained little or nothing.", "barrier_eV": {"r²SCAN": 2.93, "r²SCAN+rVV10": 3.0, "PBEsol": 2.12, "HSE06": 3.18, "DD-PBE0": 3.16}, "r²SCAN": {"lowest_site": {"film's_bonds_changed": {"broken": {"Si–N": 1}}, "neighbours_Å": "N 2.03, N 2.15, N 2.24", "guest's_Bader_charge_e": 0.79, "cell's_moment_μB": 4.0, "guest's_Hirshfeld_moment_μB": 2.9, "highest_filled_level": {"over_the_film's_valence_edge_eV": 1.72, "share_on_the_guest": 0.78}, "film's_strain_energy_eV": 1.67, "atoms_within_3.6_Å_of_the_guest_xyz": "N 1.37 -0.77 1.29; N -0.63 0.31 -2.03; N -2.18 -0.51 -0.01; Si 0.10 -0.98 2.35; Si -1.69 -2.06 -0.11; N -0.82 0.48 2.54; Si -0.16 -1.36 -2.44; N 1.45 -1.54 -2.01; N -0.68 -2.46 1.51; Si 0.56 1.46 -2.62; N -1.08 -2.55 -1.66; N 1.88 2.11 -1.88; Si -3.34 0.64 -0.22"}, "highest_top": {"distance_from_the_lowest_site_Å": 8.8, "film's_bonds_changed_since_then": {"broken": {"Si–N": 2}, "made": {"Si–N": 2}}, "neighbours_Å": "N 2.00, N 2.03, Si 2.09, N 2.13, Si 2.18, N 2.27, Si 2.37", "guest's_Bader_charge_e": 0.28, "cell's_moment_μB": 2.0, "guest's_Hirshfeld_moment_μB": 2.05, "highest_filled_level": {"over_the_film's_valence_edge_eV": 1.58, "share_on_the_guest": 0.71}, "lowest_empty_level": {"over_the_film's_valence_edge_eV": 2.77, "share_on_the_guest": 0.55}, "film's_strain_energy_eV": 3.41, "atoms_within_3.6_Å_of_the_guest_xyz": "N -1.09 -0.32 1.65; N 0.35 -0.32 -1.97; Si -1.80 0.40 -0.99; N 1.84 1.05 0.16; Si 1.80 -0.52 1.11; N -1.24 1.89 -0.24; Si 1.49 0.87 -1.63; N 2.07 -1.60 -0.19; N -0.60 -2.59 0.41; Si -0.56 -1.83 1.94; N 1.14 -1.97 2.08; Si -0.90 -0.86 -2.95; Si 1.16 -2.99 0.24; N 0.84 2.41 -2.10; Si -0.49 3.09 -1.24; Si -1.53 0.50 2.99; N -3.33 -0.17 -0.67; N -2.11 0.40 -2.73; Si -2.28 2.54 0.94; Si -1.96 -2.94 -0.63"}, "hops": [{"top_eV": 2.37, "neighbours_at_the_top_Å": "N 1.90, Si 2.17, N 2.18, N 2.21, N 2.24, Si 2.26, N 2.44, Si 2.51, Si 2.52", "next_site_eV": 0.94, "neighbours_there_Å": "N 1.94, N 1.97, Si 2.10, Si 2.34, N 2.36, N 2.41, N 2.44, Si 2.55, N 2.60", "guest_moves_Å": 4.8, "film's_largest_move_Å": 1.2, "lesser_sites_passed": 3}, {"top_eV": 2.84, "neighbours_at_the_top_Å": "N 2.09, Si 2.12, N 2.19, N 2.19, Si 2.20, N 2.21, Si 2.44", "next_site_eV": 1.19, "neighbours_there_Å": "N 1.98, N 2.04, N 2.08, Si 2.15, N 2.19, Si 2.44", "guest_moves_Å": 6.4, "film's_largest_move_Å": 0.9, "lesser_sites_passed": 6}, {"top_eV": 2.51, "neighbours_at_the_top_Å": "N 1.94, N 2.04, N 2.11, Si 2.18, N 2.28, Si 2.45", "next_site_eV": 0.58, "neighbours_there_Å": "N 1.99, N 2.14, N 2.19, N 2.35, N 2.44, Si 2.45, N 2.52", "guest_moves_Å": 2.5, "film's_largest_move_Å": 1.5, "lesser_sites_passed": 2}, {"top_eV": 2.37, "neighbours_at_the_top_Å": "N 2.07, N 2.14, N 2.15, N 2.17, Si 2.27, N 2.30, Si 2.42", "next_site_eV": 0.92, "neighbours_there_Å": "N 2.05, N 2.19, Si 2.19, N 2.36, Si 2.48, N 2.55", "guest_moves_Å": 2.3, "film's_largest_move_Å": 1.6, "lesser_sites_passed": 2}, {"top_eV": 2.93, "neighbours_at_the_top_Å": "N 2.00, N 2.03, Si 2.09, N 2.13, Si 2.18, N 2.27, Si 2.37", "next_site_eV": 1.05, "neighbours_there_Å": "N 1.89, N 1.95, N 2.12, Si 2.25, N 2.50, N 2.60", "guest_moves_Å": 3.9, "film's_largest_move_Å": 1.1, "lesser_sites_passed": 2}, {"top_eV": 2.17, "neighbours_at_the_top_Å": "N 1.85, N 2.04, N 2.21, Si 2.22, Si 2.27, N 2.30, N 2.54", "next_site_eV": 1.54, "neighbours_there_Å": "N 1.83, N 2.05, Si 2.24, N 2.26, N 2.36", "guest_moves_Å": 0.4, "film's_largest_move_Å": 1.2}], "film's_bonds_changed_at_the_end": {"broken": {"Si–N": 2}, "made": {"Si–N": 1}}, "lasting_change_in_the_film_eV": 0.0}}, "cell 4": {"search": "3 paths that a learned potential proposed, 567 pulls (95 of them drawing together atoms of the film that had lost a bond) and 17 bands met 161 sites and 39 converged saddles, in 17,718 force calls, of which the last 7,277 gained little or nothing.", "barrier_eV": {"r²SCAN": 3.54, "r²SCAN+rVV10": 3.52, "PBEsol": 2.91, "HSE06": 3.55, "DD-PBE0": 3.55}, "r²SCAN": {"lowest_site": {"film's_bonds_changed": {"broken": {"Si–N": 3}, "made": {"Si–N": 2}}, "neighbours_Å": "N 1.98, N 2.21, N 2.33, Si 2.36, N 2.50", "guest's_Bader_charge_e": 1.0, "cell's_moment_μB": 4.0, "guest's_Hirshfeld_moment_μB": 3.41, "highest_filled_level": {"over_the_film's_valence_edge_eV": 0.96, "share_on_the_guest": 0.8}, "lowest_empty_level": {"over_the_film's_valence_edge_eV": 2.29, "share_on_the_guest": 0.8}, "film's_strain_energy_eV": 2.48, "atoms_within_3.6_Å_of_the_guest_xyz": "N 0.03 -0.99 1.71; N 1.71 1.38 0.19; N 0.97 -2.04 -0.57; Si -2.09 1.10 0.02; N 0.16 1.44 -2.03; Si 0.30 -2.48 0.99; N -1.41 1.82 1.49; Si 0.99 2.53 -0.91; Si 1.13 0.20 -2.87; Si 0.85 -0.47 3.08; Si 0.24 -2.62 -2.04; Si 2.13 1.90 1.78; N 2.72 0.17 -2.14; N 0.47 -1.40 -3.19; Si 3.09 1.38 -1.00; N 2.31 0.45 2.68"}, "highest_top": {"distance_from_the_lowest_site_Å": 8.8, "film's_bonds_changed_since_then": {"broken": {"Si–N": 5}, "made": {"Si–N": 4}}, "neighbours_Å": "N 1.75, N 1.86, N 2.15", "guest's_Bader_charge_e": 1.12, "cell's_moment_μB": 4.0, "guest's_Hirshfeld_moment_μB": 3.25, "lowest_empty_level": {"over_the_film's_valence_edge_eV": 2.04, "share_on_the_guest": 0.66}, "film's_strain_energy_eV": 5.76, "atoms_within_3.6_Å_of_the_guest_xyz": "N 0.27 1.48 -0.88; N -0.69 -1.53 0.80; N 1.55 -0.15 1.48; Si 0.13 -1.09 2.23; Si -1.24 1.48 -1.73; Si 0.23 -2.60 -0.16; N 1.89 -2.05 -0.32; Si 2.77 -0.67 0.21; N -2.40 0.12 -1.60; N -0.76 0.21 2.96; Si 1.40 2.66 -0.60; N -0.46 -2.67 -1.76; Si -3.11 -0.87 -0.28; Si 2.09 1.40 2.08; N 1.14 -0.85 -3.11; N 2.71 2.16 0.59"}, "hops": [{"top_eV": 1.66, "neighbours_at_the_top_Å": "N 2.00, N 2.19, N 2.26, N 2.35, Si 2.58", "next_site_eV": 0.39, "neighbours_there_Å": "N 1.91, N 2.14, N 2.25, N 2.37", "guest_moves_Å": 0.3, "film's_largest_move_Å": 1.2, "lesser_sites_passed": 2}, {"top_eV": 2.9, "neighbours_at_the_top_Å": "N 2.14, N 2.23, N 2.47, N 2.57", "next_site_eV": 0.23, "neighbours_there_Å": "N 1.96, N 2.10, N 2.24, N 2.26", "guest_moves_Å": 6.2, "film's_largest_move_Å": 0.3}, {"top_eV": 1.95, "neighbours_at_the_top_Å": "N 1.97, N 2.16, N 2.20, N 2.21", "next_site_eV": 1.34, "neighbours_there_Å": "N 1.99, N 2.19, N 2.20, N 2.20", "guest_moves_Å": 0.2, "film's_largest_move_Å": 1.5, "lesser_sites_passed": 1}, {"top_eV": 2.8, "neighbours_at_the_top_Å": "N 1.93, N 2.13, N 2.19, Si 2.48, N 2.50, Si 2.53, N 2.56", "next_site_eV": 2.22, "neighbours_there_Å": "N 1.94, N 2.06, N 2.16, N 2.32", "guest_moves_Å": 2.6, "film's_largest_move_Å": 0.5}, {"top_eV": 3.54, "neighbours_at_the_top_Å": "N 1.75, N 1.86, N 2.15", "next_site_eV": 2.66, "neighbours_there_Å": "N 1.84, N 2.07, N 2.17, N 2.25, Si 2.42, Si 2.52", "guest_moves_Å": 2.9, "film's_largest_move_Å": 0.3}, {"top_eV": 3.44, "neighbours_at_the_top_Å": "N 2.02, N 2.10, N 2.18, Si 2.38, Si 2.51, N 2.52, N 2.58, Si 2.78", "next_site_eV": 1.58, "neighbours_there_Å": "N 1.91, N 2.16, N 2.21, N 2.47", "guest_moves_Å": 6.9, "film's_largest_move_Å": 1.0, "lesser_sites_passed": 6}], "film's_bonds_changed_at_the_end": {"broken": {"Si–N": 3}, "made": {"Si–N": 4}}, "lasting_change_in_the_film_eV": 1.21}}}, "doubts": ["Some of these results are doubtful; see the notes after them."], "notes_on_the_results": {"doubts": ["At the highest top in cell 1, in r²SCAN, r²SCAN+rVV10, PBEsol, HSE06 and DD-PBE0, much of the spin lies in the film, away from the guest.", "At the lowest site in cell 1, the guest binds to or undoes a flaw of the cell's own (N with 4 bonds), which may hold some of the charge, and may be rarer in a real film.", "At the lowest site in cell 2, the guest binds to or undoes a flaw of the cell's own (N with 2 bonds, N with 4 bonds), which may hold some of the charge, and may be rarer in a real film.", "At the lowest site in cell 3, in PBEsol, an electron lies in the film, away from the guest.", "At the lowest site in cell 3, in r²SCAN, r²SCAN+rVV10, HSE06 and DD-PBE0, much of the spin lies in the film, away from the guest.", "At the lowest site in cell 3, the state in r²SCAN, r²SCAN+rVV10, HSE06 and DD-PBE0 has a moment of about 4 μB, but the structure was found with 2.", "At the lowest site in cell 3, the guest binds to or undoes a flaw of the cell's own (N with 2 bonds, N with 4 bonds), which may hold some of the charge, and may be rarer in a real film.", "At the lowest site in cell 4, the guest binds to or undoes a flaw of the cell's own (N with 2 bonds, N with 4 bonds), which may hold some of the charge, and may be rarer in a real film.", "In cell 4 the guest leaves the film damaged, so a lower way probably exists, which may be a collective one."]}, "run_times": ["further relaxations at one charge, in r²SCAN at the searches' cutoff, in our DFT code, 4 runs (113 atoms): 121 to 161 s each on one H100.", "a stretch of the search for hops, in r²SCAN at the searches' cutoff, in our DFT code, 8 runs (113 atoms): 160 to 4,230 s each on one H100.", "bands that could complete a lower chain, in r²SCAN at the searches' cutoff, in our DFT code, 4 runs (113 atoms): 58 to 121 s each on one H100.", "single points in r²SCAN, with the search for lower states, in our DFT code, 13 runs (112 to 113 atoms): 118 to 997 s each on 8 vCPUs (AMD EPYC 9755, Intel Xeon 6975P-C, Intel Xeon Platinum 8259CL, Intel Xeon Platinum 8488C).", "single points in r²SCAN, then r²SCAN+rVV10, then PBEsol, with the search for lower states, in our DFT code, 11 runs (113 atoms): 185 to 480 s each on 8 vCPUs (AMD EPYC 9755, Intel Xeon 6975P-C, Intel Xeon Platinum 8259CL).", "single points in HSE06, then DD-PBE0, with the search for lower states, in our DFT code, 11 runs (113 atoms): 25 to 43 s each on one H100.", "relaxations of the film with the guest taken out, in r²SCAN at the searches' cutoff, in our DFT code, 4 runs (112 atoms): 127 to 237 s each on 4 vCPUs (AMD EPYC, AMD EPYC 9755).", "searches for saddles and their ends with a learned potential, and not DFT, 6 runs (113 atoms): 223 to 397 s each on one shared H100.", "saddles from proposed paths, in r²SCAN at the searches' cutoff, in our DFT code, 3 runs (113 atoms): 226 to 380 s each on one H100."]}